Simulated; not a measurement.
{"property": "XPS core-level shifts at a defect", "host": "wurtzite AlN", "formula": "AlN", "space_group": "P6_3mc", "defect": "Hf on a site of Al next to an interstitial H", "symbol": "Hf_Al–H_i(0)", "charge": 0, "series": ["Core-level shifts of Hf in wurtzite AlN", "Core-level shifts of the host's atoms around a guest on a site of Al next to an interstitial H in wurtzite AlN"], "method": "Every value is calculated by DFT, and not measured, in the plane-wave PAW program VASP 6.6.1. The cell has 160 sites, on a lattice from r²SCAN in our DFT code, with one mean-value k-point, a cutoff of 410 eV and the PAW files Al_GW, H, Hf_sv_GW and N. The start is the lowest state of this charge in an earlier search of many sites, shapes and spins, in r²SCAN and HSE06. Its relaxation is in the meta-GGA r²SCAN, as a closed shell. That state's bonds, charges and core levels are used to choose at most three atoms, within 5.5 Å of the defect. On that structure, r²SCAN, the screened hybrid HSE06 and the GGA PBEsol give each one's binding energy as the difference of two total energies (ΔSCF), without and with a whole core hole. Its electron leaves the cell, the valence electrons relax, and the atoms and the other core electrons are held. The hole has no spin, and there is no spin–orbit coupling. Such an energy holds a constant of the PAW file, so only its shift is given, from a reference in the same supercell. Our own code aligns each cell with the perfect one by its far atoms' core levels, and takes out the potential of a charged defect's images, as Kumagai and Oba's point charges (Phys. Rev. B 89, 195205) in the crystal's calculated static permittivity. Bader charges are from critic2, with the smooth valence density summed in the whole density's basins, so they can differ from all-electron ones. The warm-ups start from neutral atoms' density, which in a charged cell draws a harmless warning from VASP's mixer (BRMIX).", "definitions": "A positive shift is to a higher binding energy. It's that between two peaks of one sample, with one Fermi level, in the limit of few defects. A defect that moves the Fermi level also moves all the peaks together, which isn't counted. A charged defect's own potential is counted, with no screening by free carriers or by a nearby defect of the other sign. The initial-state part is from the Kohn–Sham core level in the ground state, and the screening part is the rest, which is negative where the electrons screen the hole better than at the reference. The final state is the one that an SCF with a closed shell reached, and there are no satellites, widths or intensities. Few atoms lie beside a dilute defect, so a shift doesn't show that its peak could be seen. A small v is a vacancy.", "lab_check": "This method missed its lab check, whose mark was a mean miss of 25%. On 36 shifts of a host's atom with one or two known bonds changed, r²SCAN's mean miss was 0.63 eV, or 56% of the measured shifts' mean size (59% in HSE06 and 52% in PBEsol). Of the 34 that were measured at 0.3 eV or more, it gave 33 the right sign and 1 almost no shift, but it gave the smaller shift of Si–H in silicon the wrong sign. All are lines of O, C, Si, Ge or As, so no metal's line was checked, and none was measured at a lone defect in a bulk crystal. They are of the same bond at a surface, at an interface or in a film, where its strain, screening and charge differ. Our shift was too large in 13 of the 14 where our defect was charged (mostly O–H), and too small in 15 of the 22 where it was neutral. On 6 shifts between two forms of a guest, mostly in heavily doped or implanted samples, r²SCAN's mean miss was 2.55 eV (89%), with every sign right. Most of that miss is from two shifts in SiO₂ between forms of opposite charge, which it made about 2.5 times too large.", "known_error": "In our tests in r²SCAN, a cell about twice as large moved 35 shifts at 16 charged defects by a mean 0.02 eV (1.5% of their mean size) and at most 0.08, and 12 shifts at 6 neutral ones by a mean 0.04 eV (6%) and at most 0.15, at a deep defect in silicon. A cutoff of 600 eV with harder PAW files for the light elements moved 20 shifts by a mean 0.01 eV (0.7%). Like atoms' core levels in the perfect cells differ by up to 0.04 eV, and mostly by under 0.01, so a shift of under 0.1 eV means little. Searching 61 defects again, with three times the random moves, found a lower state at 7 of their 183 stable charges (4%).", "notes": ["H has no core level.", "In our tests on a few gas molecules, this PAW file for Hf, with its frozen core, made Hf 4f shifts from the HfO₂ molecule's line about 0.3 eV (19%) larger than all-electron ΔSCF's in PySCF."], "lines": [{"line": "Hf 4f", "atom": "Hf1", "which": "the defect's own Hf", "neighbours_in_r²SCAN": "1 H at 1.85 Å and 4 N at 2.04 to 2.11 Å", "Bader_charge_in_r²SCAN_e": 2.24, "against": "the line of Hf_Al(+1) in the same crystal", "shift_eV": {"r²SCAN": -0.9, "HSE06": -0.92, "PBEsol": -0.87}, "agreement_between_methods": "The three methods agree on the sign. They span 0.05 eV, or 6% of their mean size.", "parts_in_r²SCAN_eV": {"initial_state": -0.87, "screening": -0.03}, "alignment_and_images_included_in_r²SCAN_eV": -0.41, "reference_sites_in_r²SCAN": [{"neighbours": "5 N at 2.02 to 2.92 Å", "Bader_charge_e": 2.23}]}, {"line": "N 1s", "atom": "N5", "which": "the N whose bonds the defect changes most, or one of several such, which is on or near a site of its own, 2.0 Å from the nearest part of the defect", "neighbours_in_r²SCAN": "3 Al at 1.86 to 1.92 Å and 1 Hf at 2.04 Å", "Bader_charge_in_r²SCAN_e": -2.18, "against": "the line of N in the perfect crystal", "shift_eV": {"r²SCAN": -0.21, "HSE06": -0.19, "PBEsol": -0.18}, "agreement_between_methods": "The three methods agree on the sign. They span 0.03 eV, or 16% of their mean size.", "parts_in_r²SCAN_eV": {"initial_state": -0.03, "screening": -0.18}, "alignment_and_images_included_in_r²SCAN_eV": 0.08, "reference_sites_in_r²SCAN": [{"neighbours": "4 Al at 1.89 to 1.90 Å", "Bader_charge_e": -2.4}]}, {"line": "N 1s", "atom": "N15", "which": "of the N at and around the defect, the one with the largest initial-state shift, which is on or near a site of its own, 3.0 Å from the nearest part of the defect", "neighbours_in_r²SCAN": "4 Al at 1.91 to 1.94 Å", "Bader_charge_in_r²SCAN_e": -2.39, "against": "the line of N in the perfect crystal", "shift_eV": {"r²SCAN": 0.31, "HSE06": 0.32, "PBEsol": 0.29}, "agreement_between_methods": "The three methods agree on the sign. They span 0.03 eV, or 10% of their mean size.", "parts_in_r²SCAN_eV": {"initial_state": 0.44, "screening": -0.13}, "alignment_and_images_included_in_r²SCAN_eV": 0.08, "reference_sites_in_r²SCAN": [{"neighbours": "4 Al at 1.89 to 1.90 Å", "Bader_charge_e": -2.4}]}], "structure_in_r²SCAN": {"shape": "One Hf lies on a 4-fold site of Al, with 1 H at 1.85 Å and 4 N at 2.04 to 2.11 Å. One H lies between the sites, with 2 Al at 1.80 to 1.81 Å and 1 Hf at 1.85 Å. Those two atoms are 1.85 Å apart.", "largest_force_eV_per_Å": 0.03, "triplet_above_the_closed_shell_at_this_structure_and_k_point_eV": 4.24, "nearest_and_most_shifted_atoms": {"columns": "atom, x, y and z (Å from the defect's middle), Bader charge (e), and initial-state shift (eV; Al 2p, Hf 4f and N 1s) from its own site in the perfect crystal, or for one of the defect's own atoms from its reference", "rows": ["Hf1 -0.748 -0.431 -0.335 +2.24 -0.87", "H2 0.748 0.431 0.335 -0.72 –", "Al3 2.240 -0.411 -0.232 +2.41 -0.02", "Al4 0.770 2.149 -0.230 +2.41 -0.02", "N5 0.860 -1.515 -0.970 -2.18 -0.03", "N6 -0.876 1.505 -0.968 -2.18 -0.03", "N7 -0.852 -0.492 1.746 -2.20 +0.24", "N8 -2.506 -1.446 -0.893 -2.25 +0.03", "N9 2.365 1.365 -0.919 -2.38 -0.38", "N10 2.319 -0.487 1.688 -2.38 -0.14", "N11 0.740 2.254 1.691 -2.38 -0.13", "Al12 2.292 1.322 2.246 +2.40 -0.03", "Al13 0.760 -1.377 2.264 +2.40 +0.13", "Al14 -0.810 1.347 2.267 +2.40 +0.13", "N15 -0.823 -0.476 -3.287 -2.39 +0.44", "Al16 -0.830 1.380 -2.833 +2.40 +0.04", "Al17 3.866 2.230 -0.273 +2.40 -0.22", "N18 3.818 -1.355 -0.839 -2.39 -0.15", "N19 0.746 3.990 -0.833 -2.39 -0.15", "Al20 3.858 -1.376 2.237 +2.40 -0.16", "Al21 -0.822 -0.476 -5.229 +2.40 +0.24"]}, "references": {"Hf_Al(+1)": "One Hf lies on a 4-fold site of Al, with 5 N at 2.02 to 2.92 Å."}, "primitive_cell_Å": ["3.1071 0.0000 0.0000", "-1.5536 2.6908 0.0000", "0.0000 0.0000 4.9789"], "supercell_matrix": [[-4, 0, 0], [1, -2, 2], [2, 5, 0]], "nearest_image_Å": 12.4}, "run_times": ["r²SCAN relaxation in VASP, with core levels and a triplet's single point, 2 runs (160 to 161 atoms): 458 to 933 s each on 16 vCPUs (AMD EPYC, Intel Xeon).", "r²SCAN relaxation of the perfect cell in VASP, with core levels (160 atoms): 205 s on 16 vCPUs (AMD EPYC).", "r²SCAN single point in VASP, and its Bader charges in critic2, 3 runs (160 to 161 atoms): 183 to 245 s each on 16 vCPUs (AMD EPYC).", "r²SCAN single points without a core hole and with each, in VASP, from a semilocal warm-up, 3 runs (160 to 161 atoms): 305 to 894 s each on 16 vCPUs (AMD EPYC).", "HSE06 single point without a core hole, in VASP, from a semilocal warm-up, 3 runs (160 to 161 atoms): 594 to 660 s each on 16 vCPUs (AMD EPYC, Intel Xeon).", "HSE06 single point with a core hole, in VASP, from a semilocal warm-up, 5 runs (160 to 161 atoms): 400 to 740 s each on 16 vCPUs (AMD EPYC, Intel Xeon).", "PBEsol single points without a core hole and with each, in VASP, from a semilocal warm-up, 3 runs (160 to 161 atoms): 100 to 389 s each on 16 vCPUs (AMD EPYC, Intel Xeon).", "PBEsol single point without a core hole, in VASP, from a semilocal warm-up (160 atoms): 59 s on 16 vCPUs (Intel Xeon)."]}